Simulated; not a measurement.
{"formula": "C18H20Au2N8", "space_group": "P-1", "property": "band gap under pressure", "method": {"name": "r²SCAN+rVV10, from cells of slightly less and more volume with the shape and atoms relaxed, at 0 K", "program": "dft", "known_error": "In our tests of r²SCAN on nine mostly stiff crystals without moments, the gap's dE/d ln V was on average 1.0 eV from the measured one and its dE/dP 7 meV per GPa, though a soft crystal's error per GPa can be many times that."}, "notes": ["Its molecules, chains or layers are only weakly bound to one another, so the modulus, and any slope per GPa, is rough.", "The slopes leave out spin–orbit coupling, which can change them.", "The remaining notes are on the crystal's structure and ground state.", "In a crystal of molecules, the gap in r²SCAN+rVV10 was typically 35 to 45% narrower than by G₀W₀ in our tests."], "caution": "The crystal's structure or ground state is in some doubt; see the notes after the results.", "values": {"gap_slope_with_pressure_meV_per_GPa": -166, "gap_slope_with_log_volume_eV": 2.37, "least_direct_gap_slope_with_log_volume_eV": 2.37, "hydrostatic_bulk_modulus_GPa": 14.2}, "structure": {"cell": {"a": 6.813, "b": 6.831, "c": 10.79, "alpha": 93.93, "beta": 96.33, "gamma": 70.02}, "sites": [["Au", "2i", 0.2788, 0.0607, 0.4177], ["C", "2i", 0.045, 0.6458, 0.0851], ["C", "2i", 0.1088, 0.2045, 0.5552], ["C", "2i", 0.1438, 0.2995, 0.9888], ["C", "2i", 0.1893, 0.4448, 0.074], ["C", "2i", 0.2367, 0.8042, 0.8253], ["C", "2i", 0.2258, 0.6295, 0.7329], ["C", "2i", 0.3941, 0.9353, 0.2598], ["C", "2i", 0.3911, 0.3856, 0.1514], ["C", "2i", 0.5929, 0.4246, 0.3474], ["N", "2i", -0.0155, 0.2951, 0.6229], ["N", "2i", 0.3968, 0.4532, 0.2686], ["N", "2i", 0.4373, 0.8686, 0.1606], ["N", "2i", 0.439, 0.7349, 0.8993], ["H", "2i", 0.0826, 0.7587, 0.1498], ["H", "2i", 0.1142, 0.8421, 0.8889], ["H", "2i", 0.2579, 0.5407, 0.3038], ["H", "2i", 0.0782, 0.6763, 0.6738], ["H", "2i", 0.2553, 0.1433, 0.9826], ["H", "2i", 0.2208, 0.9453, 0.7766], ["H", "2i", 0.2348, 0.4926, 0.783], ["H", "2i", 0.4498, 0.7745, 0.9927], ["H", "2i", 0.5764, 0.57, 0.4011], ["H", "2i", 0.6167, 0.3011, 0.4132]], "relaxed_in": "r²SCAN+rVV10", "starting_structure": "a measured one from the Crystallography Open Database"}, "ground_state": {"method": "r²SCAN+rVV10", "program": "dft", "energy_above_hull_meV_per_atom": 196, "band_gap_eV": 3.07, "band_gap_with_spin_orbit_eV": 2.98, "magnetic_order": "none"}, "notes_on_the_results": {"notes": ["With 2% less and more volume (steps of 0.02 in ln V), and the shape and atoms relaxed, the pressure changes by +0.31 and −0.26 GPa, which is a bulk modulus of 14.2 GPa. Each 1% of volume changes a by 0.17%, b by 0.60% and c by 0.31%, and the angles too.", "The r²SCAN+rVV10 gap changes by −49 meV when squeezed and by +46 meV when stretched, so dE/d ln V is 2.37 eV and dE/dP is −166.5 meV per GPa.", "The gap stays direct, so the least direct gap has nearly the same slope.", "The remaining notes are on the crystal's structure and ground state.", "The crystal's relaxation moved far from the starting structure.", "Its volume ends 9% smaller and its cell's b ends 7% shorter than in the measured structure from which it began. The calculation leaves out thermal and zero-point expansion."]}, "run_times": {"this_property": ["r²SCAN+rVV10 relaxation in a fixed cell, 11 runs (48 atoms, 90 k-points): from 29 s (1 step) to 2.7 min (9 steps) on 16 vCPUs (Intel Xeon), summing to 12 min.", "r²SCAN+rVV10 single point with band energies, 3 runs (48 atoms, 24 k-points, bands at 45 k-points): 14 to 16 s each on 16 vCPUs (Intel Xeon), summing to 44 s.", "Together these used 3.4 vCPU-hours."]}}